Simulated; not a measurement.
{"what": "The least recoil energy that knocks H₂O off a surface, as in sputtering and in the ion step of plasma atomic layer etching", "surface": "bare amorphous HfO₂, then modified (added HBr: 6 in the cell, or 5.0 per nm²)", "kick": "It's given to the group H₂O, led by its O, along the outward normal. All its atoms get the same velocity, whereas a real collision usually hits one. Of a recoil of the O alone, only 89% would be the motion of the group as a whole, so its threshold could be quite different.", "series": "Other records change the material, its ending, the modifier, its coverage, the kicked atoms or the angle.", "method": "Born–Oppenheimer molecular dynamics in plane-wave PAW DFT, with r²SCAN in VASP, a cutoff of 400 eV and no dipole correction. It has Γ alone, Gaussian smearing of 0.08 eV, whose free energy it follows, and the PAW files Br, H, Hf_pv and O.", "search": "The kicked atoms are given one common velocity, and the rest start still, at 0 K. Velocity Verlet moves them on VASP's forces, with no thermostat and a time step that keeps each move under about 0.1 Å. As bonds stretch, the electrons are solved again from spin-polarised starts, and a lower state is taken. A trial near the threshold then goes back to about where that state became the lower. The energy that it still gains is added to the outward motion of the kicked atoms and their ligands. A trial ends once the leading atom has turned back, or has come clear, with whatever it carries, by 2.5 Å more than the covalent radii's sum and at least 4 Å, or by 0.8 Å less once it's over the whole slab and pulled by under 0.2 eV/Å. One that does neither in 1.6 ps or 700 steps, or that nears the slab's next image, counts as not leaving. One that is clear counts as leaving if it has energy to spare. That is its kinetic energy along the normal, less the binding that remains and the numerical drift of the total energy, of which a hot molecule, or one with atoms that weren't kicked, is charged only its rise's share. The binding comes from the slab and the fragment calculated apart, each neutral and as it stands. Kicks are tried until one that takes it off and one that doesn't lie within 6%. That assumes that a stronger kick never does less, which can fail where the atom runs into others or can take them with it. Where that seemed likely, a weaker kick was tried too.", "limits": "This is one site and one direction, and counts only the first flight. What leaves is taken to be neutral, and the electrons stay in their lowest state that was found. Their total spin is free to change, which a real flight may be too quick for, and would then cost more. There are no vibrations, which would spread the threshold, and no spin–orbit coupling, which would lower it for a heavy open-shell atom. It isn't the ion energy at which sputtering begins, since an ion passes on only part of its energy, and that has to be turned outwards.", "check_against_measurements": "Three thresholds in r²SCAN were checked against electron-beam damage. A threshold's largest part is the energy to free an atom, which was checked by 24 elements' cohesive energies, without zero-point or spin–orbit terms. In r²SCAN those are a mean of 0.36 eV (6%) off, and the differences between elements 0.51 eV (25%), of which 94% have the right sign. The three thresholds meet the marks that were set beforehand, and those differences miss theirs, of 20%. Neither check has a surface of this sort, so it's unchecked.", "slab": "Hf₂₈Br₆H₁₂O₅₉, over 119 Å². The slab was cut from a glass that the learned potential PET-MAD-S 1.6 quenched from the melt, and that r²SCAN+rVV10 relaxed to zero stress. Its lower part is held, and carries three split water molecules. That potential placed the water, and annealed the slab, and r²SCAN+rVV10 then chose among several forms. Of the surface before its modification: This is one patch of 1.2 nm² of one glass, whose sites differ from each other and from other patches'. The modified layer is the lowest, in r²SCAN+rVV10 in our DFT code, of those that learned potentials proposed after 9,713 trial structures. A plasma leaves a layer that is less ordered, and often thicker. Its lattice is r²SCAN+rVV10's, from our DFT code. Its free atoms were relaxed in r²SCAN in VASP, to a largest force of 0.03 eV/Å.", "threshold_in_r²SCAN": {"eV": 4.0, "between_eV": [3.945, 4.162], "found": "where the spare energy vanishes, by interpolation", "the_O_leaves_just_above_it_as": "H₂O", "ratio_to_the_frozen_removal_energy": 2.56}, "the_kicked_atoms": {"about": "In r²SCAN, before the kick. Bonds are judged by distance, up to 1.25 times the covalent radii's sum, but none is counted between a compound's cations, and only one for an H on a non-metal. Bader's charges scatter by about 0.1 e between like atoms.", "kicked_mass_Da": 18.0, "depth_of_the_O_under_the_highest_atom_Å": 3.6, "bonds_to_the_rest_Å": {"O–Hf": [2.22]}, "bonds_within_the_group_Å": {"O–H": [0.98, 1.0]}, "in_the_way": "Going straight, a kicked H would pass 1.23 Å from Br 102. They're 3.86 Å apart at rest, and their covalent radii sum to 1.51. So it probably has to squeeze past, and the threshold may not be a measure of its bonds alone.", "Bader_charges_e": {"the_kicked_O": -1.37, "the_whole_group": 0.01, "mean_of_the_atoms_that_hold_it": {"Hf": 2.61}}, "the_slab's_gap_on_these_k_points_eV": 3.88}, "frozen_removal_energy": {"about": "The energy to take the kicked atoms far away with every atom frozen, theirs and the slab's, as single points on the r²SCAN structure. The slab and the free atoms are each neutral, and each the lowest that a few starting spins led to. The other methods start from r²SCAN's electronic states, and only rVV10 has long-range dispersion. Nothing relaxes, so it's more than a desorption energy.", "eV": {"r²SCAN": 1.56, "r²SCAN+rVV10": 1.78, "PBEsol": 1.54, "RPBE": 0.69, "HSE06": 1.33}, "the_methods": "agree that it costs energy", "spread_eV": 1.09, "spread_%_of_r²SCAN's": 69.9, "moments_in_r²SCAN_μB": {"free H₂O": 0, "the slab that is left": 0.0}}, "trials_in_r²SCAN": [{"kick_eV": 2.49, "outcome": "the O turned back", "after_fs": 84, "steps_calculated": 56, "highest_rise_of_the_group's_centre_Å": 1.49, "drift_of_the_total_energy_%_of_the_kick": 3.6}, {"kick_eV": 3.113, "outcome": "H₂O comes clear, but would fall back", "after_fs": 611, "steps_calculated": 502, "highest_rise_of_the_group's_centre_Å": 4.83, "binding_that_remains_eV": 0.02, "spare_eV": -0.12, "drift_of_the_total_energy_%_of_the_kick": 43.1}, {"kick_eV": 3.945, "outcome": "H₂O comes clear, but would fall back", "after_fs": 325, "steps_calculated": 224, "highest_rise_of_the_group's_centre_Å": 5.61, "binding_that_remains_eV": 0.09, "spare_eV": -0.03, "drift_of_the_total_energy_%_of_the_kick": 10.2}, {"kick_eV": 4.162, "outcome": "H₂O leaves", "after_fs": 264, "steps_calculated": 185, "highest_rise_of_the_group's_centre_Å": 5.48, "binding_that_remains_eV": 0.07, "spare_eV": 0.07, "drift_of_the_total_energy_%_of_the_kick": 9.5}, {"kick_eV": 4.315, "outcome": "H₂O leaves", "after_fs": 225, "steps_calculated": 164, "highest_rise_of_the_group's_centre_Å": 5.32, "binding_that_remains_eV": 0.07, "drift_of_the_total_energy_%_of_the_kick": 8.4}], "the_slowest_flight_that_left": {"about": "In r²SCAN, after the kick of 4.162 eV. The rise, the kinetic energy and the pull are along the normal, for the centre of mass of the kicked atoms with any ligands that hung on them, less any that have broken away. Their moment is that within the PAW spheres, which hold only part of it.", "columns": ["fs", "rise_Å", "kinetic_energy_eV", "the_cell's_potential_energy_eV", "pull_back_eV_per_Å", "moment_μB"], "rows": [[8.03, 0.53, 3.69, 0.46, 1.81, 0.0], [17.26, 1.05, 2.38, 1.56, 2.89, 0.0], [28.34, 1.53, 1.19, 2.08, 2.03, 0.0], [46.98, 2.0, 0.22, 2.23, 1.71, 0.0], [93.32, 2.51, 2.57, -0.57, 0.0], [120.32, 3.03, 0.34, 2.27, 0.15, 0.0], [146.87, 3.51, 2.41, 0.16, 0.0], [177.6, 4.02, 0.25, 3.11, -0.01, 0.0], [207.6, 4.51, 0.27, 3.32, 0.0], [236.1, 5.01, 3.02, 0.01, 0.0]], "hardest_pull_eV_per_Å": 2.89, "at_a_rise_of_Å": 1.05, "as_H₂O_comes_clear": {"angle_from_the_normal_deg": 35, "kinetic_energy_of_its_sideways_motion_eV": 0.13, "kinetic_energy_of_its_rotation_and_vibration_eV": 0.1, "kinetic_energy_of_the_slab_eV": 1.12, "largest_move_of_an_atom_of_the_slab_Å": 1.34}}, "tests_of_the_method": {"The frozen removal energy in r²SCAN on a shifted 2×2 mesh": {"eV": 1.56, "difference_eV": 0.0, "difference_%": 0.0}}, "structure": {"about": "In Å, with atoms counted from 0.", "cell": [[11.045, 0.0, 0.0], [-0.301, 10.819, 0.0], [0.0, 0.0, 27.2]], "symbols": ["O", "O", "O", "Hf", "Hf", "O", "O", "O", "Hf", "O", "Hf", "Hf", "O", "O", "O", "O", "O", "Hf", "O", "Hf", "Hf", "O", "O", "O", "O", "O", "O", "Hf", "O", "O", "Hf", "O", "Hf", "Hf", "O", "Hf", "O", "O", "O", "Hf", "O", "H", "H", "O", "H", "H", "O", "H", "H", "O", "Hf", "O", "O", "O", "O", "O", "Hf", "Hf", "O", "O", "Hf", "O", "O", "Hf", "O", "O", "O", "O", "Hf", "O", "Hf", "O", "Hf", "O", "O", "O", "O", "Hf", "O", "Hf", "O", "Hf", "Hf", "O", "O", "O", "O", "Hf", "O", "O", "O", "O", "Hf", "H", "Br", "Br", "H", "H", "H", "H", "Br", "Br", "Br", "Br", "H"], "positions": [[4.261, 1.958, 4.916], [9.528, 8.735, 4.066], [10.165, 4.413, 4.75], [1.026, 4.792, 4.981], [-0.088, 9.996, 4.558], [4.146, 7.474, 2.655], [6.901, 8.256, 4.61], [1.971, 3.436, 3.627], [3.057, 7.979, 4.209], [5.046, 4.194, 6.951], [2.333, 1.742, 4.914], [5.618, 2.347, 6.356], [9.872, 0.572, 5.287], [7.57, 2.533, 5.751], [1.544, 9.102, 3.87], [0.983, 5.385, 6.872], [2.018, 6.307, 4.3], [8.725, 8.243, 5.782], [9.403, 6.454, 6.39], [8.717, 4.309, 6.109], [5.617, 9.168, 6.042], [10.53, 9.066, 6.431], [4.279, 2.08, 8.061], [5.564, 0.263, 6.567], [1.72, 0.124, 5.932], [3.958, 7.954, 6.117], [6.887, 7.56, 6.973], [8.797, 1.012, 6.78], [7.66, 9.826, 6.836], [9.74, 2.813, 7.216], [-0.152, 6.857, 7.828], [7.726, 4.499, 7.956], [0.732, 10.249, 7.7], [0.517, 3.438, 7.92], [1.548, 3.061, 6.13], [6.206, 5.764, 7.69], [1.466, 8.172, 7.661], [6.846, 1.814, 8.203], [5.192, 9.052, 8.168], [3.387, 7.977, 8.179], [6.962, 5.309, 5.578], [6.879, 6.044, 4.958], [6.892, 8.544, 3.691], [1.034, 0.885, 3.479], [0.503, 1.544, 3.021], [2.618, 3.776, 3.006], [4.565, 9.685, 4.312], [4.377, 10.627, 4.22], [3.936, 6.808, 2.0], [4.166, 6.136, 8.36], [4.038, 3.976, 8.702], [9.354, 8.117, 8.69], [9.976, 0.176, 8.224], [10.332, 5.075, 8.646], [5.703, 4.231, 9.619], [2.825, 10.197, 8.549], [5.192, 0.322, 8.63], [7.322, 8.679, 8.749], [1.001, 1.471, 8.307], [3.892, 3.01, 11.614], [7.427, 3.178, 9.606], [-0.041, 3.12, 10.033], [0.345, 7.003, 9.945], [4.238, 4.657, 13.058], [6.803, 6.815, 9.434], [0.436, 9.901, 9.678], [4.365, 0.354, 10.542], [6.636, 10.456, 9.528], [10.75, 1.073, 9.94], [8.245, 4.7, 10.768], [10.244, 5.076, 10.632], [8.817, 1.721, 10.15], [2.261, 10.158, 10.608], [2.196, 3.838, 9.362], [6.574, 1.946, 11.11], [7.928, 8.752, 10.769], [2.856, 8.18, 10.248], [10.01, 8.579, 10.609], [6.212, 5.12, 12.429], [7.396, 6.592, 11.381], [2.379, 3.747, 13.336], [7.644, 10.981, 11.131], [5.024, 1.392, 12.12], [1.575, 1.159, 11.055], [9.606, 10.519, 11.29], [6.629, 0.006, 12.7], [1.039, 5.085, 11.461], [1.769, 3.16, 11.342], [9.423, 6.8, 11.483], [3.562, 6.009, 11.844], [5.486, 7.699, 11.616], [0.818, 8.851, 11.852], [1.806, 6.91, 11.518], [6.667, -0.732, 13.336], [1.146, 6.921, 14.046], [3.46, -0.533, 13.292], [0.735, 8.971, 12.815], [4.675, 7.109, 11.55], [6.834, 4.415, 12.675], [1.692, 4.136, 13.9], [7.558, 7.846, 13.815], [5.469, 2.572, 14.451], [4.393, 5.914, 15.213], [10.374, 3.061, 12.907], [5.49, 8.047, 12.529]], "held_atoms": [0, 1, 2, 3, 4, 5, 6, 7, 8, 9, 10, 11, 12, 13, 14, 15, 16, 17, 18, 19, 20, 21, 22, 23, 24, 25, 26, 27, 28, 29, 30, 31, 32, 33, 34, 35, 36, 37, 38, 39, 40, 41, 42, 43, 44, 45, 46, 47, 48], "kicked_atoms": [90, 97, 104], "direction_of_the_kick": [0, 0, 1], "moves_of_over_0.2_Å_by_the_end_of_the_trial_at_4.162_eV": {"O 74": [-0.14, -0.06, -0.15], "O 78": [0.1, 0.21, 0.39], "O 85": [-0.29, -0.13, -0.18], "O 90": [0.76, 0.48, 5.53], "Br 94": [0.2, 0.1, 0.02], "Br 95": [-0.62, 0.98, 0.3], "H 97": [2.38, 0.65, 5.93], "H 98": [-0.01, 0.88, 0.97], "H 99": [0.13, -0.39, 0.14], "Br 100": [0.41, -0.11, 0.02], "Br 101": [0.54, -0.08, -0.19], "Br 102": [-0.63, -1.06, 0.5], "H 104": [0.2, -0.54, 4.21]}}, "run_times": ["r²SCAN relaxation in VASP (105 atoms): 438 s on 32 vCPUs (AMD EPYC).", "single point in VASP (r²SCAN), 8 runs (102 to 105 atoms): 74 to 481 s each on 32 vCPUs (AMD EPYC, Intel Xeon).", "single points of a free atom or molecule in VASP, in several spin states (r²SCAN), 5 runs (3 atoms): 28 to 43 s each on 16 vCPUs (AMD EPYC, Intel Xeon).", "a leg of a r²SCAN trajectory in VASP, 13 runs (105 atoms): 962 to 4,592 s each on 32 vCPUs (AMD EPYC, Intel Xeon).", "single points in VASP (r²SCAN, r²SCAN+rVV10, PBEsol, RPBE), 2 runs (102 to 105 atoms): 165 to 211 s each on 32 vCPUs (AMD EPYC).", "single points of a free atom or molecule in VASP, in several spin states (r²SCAN, r²SCAN+rVV10, PBEsol, RPBE) (3 atoms): 59 s on 16 vCPUs (AMD EPYC).", "r²SCAN single point in VASP, with Bader's charges by critic2 (105 atoms): 132 s on 32 vCPUs (AMD EPYC).", "single points in VASP (r²SCAN, HSE06), 2 runs (102 to 105 atoms): 678 to 711 s each on 32 vCPUs (AMD EPYC).", "single points of a free atom or molecule in VASP, in several spin states (r²SCAN, HSE06) (3 atoms): 44 s on 16 vCPUs (AMD EPYC)."]}